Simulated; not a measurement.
{"formula": "In4Sn", "space_group": "C2/m", "property": "plasma frequency and Fermi velocity", "method": {"name": "r²SCAN", "program": "The DFT code and BoltzTraP2 26.3.1", "known_error": "In our tests on 28 metals, its plasma frequencies missed the measured ones by 13% in the median and were mostly too high, most of all in the magnets Fe and FeSn, at 1.7 and 2.6 times the measured."}, "notes": ["BoltzTraP2 interpolated the bands from 9762 irreducible k-points. The sums over the Fermi surface are at 300 K, without spin–orbit coupling. The plasma frequency is Drude's, unscreened. All electrons are taken to have one mean free path λ, which isn't calculated. Correlations that make electrons heavier are left out.", "The remaining notes are on the crystal's structure and ground state.", "r²SCAN puts grey tin, the reference for Sn, about 0.1 eV per atom too far below white tin, the metal (against the real difference in Mehl et al., arXiv:2010.07168). So a metal's formation energy can be about 0.1 eV too high for each Sn atom, as our fit to measured intermetallics also finds, with a wide scatter. That changes its energy above the hull only where elemental Sn is a competing phase."], "values": {"plasma_frequency_eV": 9.1, "rms_fermi_velocity_1e5_m_per_s": 13.9, "resistivity_times_mean_free_path_1e-16_ohm_m2": 8.6, "lowest_plasma_frequency_eV": 8.61, "highest_plasma_frequency_eV": 9.47, "resistivity_times_mean_free_path_along_best_axis_1e-16_ohm_m2": 7.84, "resistivity_times_mean_free_path_along_worst_axis_1e-16_ohm_m2": 9.84}, "structure": {"cell": {"a": 5.67, "b": 3.421, "c": 13.698, "beta": 91.51}, "sites": [["In", "4i", 0.2123, 0, 0.6001], ["In", "4i", 0.4452, 0, 0.2011], ["Sn", "2a", 0, 0, 0]], "relaxed_in": "r²SCAN", "starting_structure": "a guess, made by putting other elements into another crystal's structure, and relaxing or resizing it with learned potentials"}, "ground_state": {"method": "r²SCAN", "program": "dft", "energy_above_hull_meV_per_atom": 62, "magnetic_order": "none"}, "notes_on_the_results": {"notes": ["The plasma frequency is 9.47 eV along b, 9.22 at 26° from [101] and 8.61 at 19° from [10−1], with a root mean square of 9.10. On their own k-mesh, these sums have 0.44 states per eV and atom at the Fermi level.", "The resistivity times λ is 7.84 × 10⁻¹⁶ Ω m² along b, 8.36 at 29° from the normal to the bc plane and 9.84 at 7° from [10−1], with a harmonic mean of 8.60."]}, "run_times": {"this_property": ["r²SCAN single point with band energies (5 atoms, 384 k-points, bands at 157 k-points): 15 s on 4 vCPUs (AMD EPYC).", "r²SCAN single point with band energies, 12 runs (5 atoms, 384 k-points): from 9 s (bands at 432 k-points) to 34 s (bands at 2,440 k-points) on 16 vCPUs (AMD EPYC), summing to 3.8 min.", "BoltzTraP2, band interpolation and Boltzmann transport, 3 runs (5 atoms, 8 bands): from 16 s (1,120 irreducible k-points) to 30 s (432 irreducible k-points) on 4 vCPUs (AMD EPYC), summing to 72 s.", "BoltzTraP2, band interpolation and Boltzmann transport, 2 runs (5 atoms, 8 bands): 35 s (3,472 irreducible k-points) and 4.0 min (9,762 irreducible k-points) on 32 vCPUs (Intel Xeon).", "Together these used 3.6 vCPU-hours."]}}